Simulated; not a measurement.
{"formula": "Cs2Cu2NiF6", "space_group": "C2/m", "property": "relaxed structure and formation energy", "method": {"name": "r²SCAN+U (U = 2.4 eV on Ni)", "program": "dft", "known_error": "On oxides and halides with a U in our tests, it missed measured formation enthalpies by 0.03 eV per atom and volumes by 1% on average. Its competing phases and elements may have used any of our builds. Put on one zero, their energies agreed within 0.13 meV per atom in nine of ten, but about one magnetic run in fifty ended in another state."}, "notes": ["A learned potential took the relaxation's first steps, and DFT finished it. No distortion of lower symmetry was looked for, except any that an order of spins or orbitals brings, so the crystal may be unstable against one.", "The hull is built from a list of measured and predicted phases of these elements, in the same method. Most of those were relaxed by a learned potential and then loosely by DFT, which in a few left the potential's cell as it was.", "The energies of the metals with a U, and of O₂, F₂ and Cl₂, each have a shift that is fitted to measured formation enthalpies.", "In our tests on fluorides of Cr and Co, the method favoured the metal's higher valence by about 0.2 eV per metal atom, which bears on the energy above the hull.", "A label such as F1 counts that element's sites, in the structure's order.", "The formation energy is relative to bcc Cs, fcc Cu, Ni's fitted energy and F₂'s fitted energy.", "Our list of phases has no other structure of this formula, so none was compared.", "Its gap is called direct or indirect in the zone of the magnetic cell, which is twice as large as the crystal's primitive cell and folds its bands.", "In our tests on five chlorides and bromides, the gap in r²SCAN with a U was up to 1.5 eV too narrow. We have tested no fluoride, whose gap may be several eV too narrow.", "r²SCAN+U can choose the wrong magnetic order, or give one to a crystal that really has none."], "structure": {"cell": {"a": 10.461, "b": 6.325, "c": 6.29, "beta": 118.66}, "sites": [["Cs", "4i", 0.2298, 0, 0.6865], ["Cu", "4i", 0.4402, 0, 0.2722], ["Ni", "2a", 0, 0, 0], ["F", "4i", 0.2198, 0, 0.1868], ["F", "8j", 0.0039, 0.2203, 0.7677]], "relaxed_in": "r²SCAN+U (U = 2.4 eV on Ni)", "before_relaxation": {"source": "a calculated one from the Alexandria database", "space_group": "C2/m", "cell": {"a": 10.572, "b": 6.432, "c": 6.342, "beta": 117.8}, "sites": [["Cs", "4i", 0.2274, 0, 0.6824], ["Cu", "4i", 0.445, 0, 0.269], ["Ni", "2a", 0, 0, 0], ["F", "4i", 0.2173, 0, 0.1848], ["F", "8j", 0.0068, 0.2189, 0.7663]]}}, "values": {"formation_energy_eV_per_atom": -2.119, "energy_above_hull_meV_per_atom": 150, "band_gap_eV": 1.65, "gap_is_direct": true, "least_direct_gap_eV": 1.65, "density_g_per_cm3": 5.14, "volume_Å3_per_atom": 16.6, "magnetic_order": "antiferromagnetic", "kind_of_order_is_decided_in_this_method": true, "net_moment_μB_per_formula_unit": 0.0, "dimensions_of_bonding": 3, "is_polar": false, "nearest_neighbours_Å": {"Cu–F": 1.92, "Ni–F": 2.02, "Cs–F": 2.99}, "neighbours": {"Cs": "10 F at 2.99 to 3.24 Å [2 more F at 3.68 Å]", "Cu": "3 F (2 at 1.92 and 1 at 2.10 Å) and 1 Cu at 2.52 Å [CuF₃, with angles of 109 and 135°]", "Ni": "6 F (2 at 2.02 and 4 at 2.03 Å) [NiF₆ octahedron, angles 87 to 93°]", "F1": "1 Ni at 2.02 Å, 1 Cu at 2.10 Å (Ni–F–Cu 162°) and 4 Cs (1 at 3.09, 1 at 3.20 and 2 at 3.24 Å)", "F2": "1 Cu at 1.92 Å, 1 Ni at 2.03 Å (Cu–F–Ni 147°) and 3 Cs (1 at 2.99, 1 at 3.06 and 1 at 3.19 Å)"}, "shortest_distances_of_other_pairs_Å": {"Cs–Cu": 3.26, "Cs–Ni": 3.77, "Cu–Ni": 3.79}, "lowest_mixture_of_other_formulas": [{"formula": "CsCuF3", "space_group": "I4/mcm", "share_of_atoms": 0.455, "formation_energy_eV_per_atom": -2.365, "structure_is_by_analogy": true}, {"formula": "CsNiF3", "space_group": "R-3m", "share_of_atoms": 0.455, "formation_energy_eV_per_atom": -2.626, "structure_is_from": "the Materials Project"}, {"formula": "Cu", "share_of_atoms": 0.091}], "energy_above_that_mixture_meV_per_atom": 150}, "notes_on_the_results": {"notes": ["Through its 3 F, Cu shares corners with 3 Ni. Through its 6 F, Ni shares corners with 6 Cu. That count leaves out Cs.", "Occupations of the d shells' natural orbitals, out of 1 for each spin, with U = 2.4 eV on Ni: Ni, majority 1.00 × 3, 0.99 × 2 and minority 1.00 × 3, 0.11, 0.10."]}, "run_times": {"relaxation_and_ground_state": ["The learned potential PET-OMat, first guess at the structure, which DFT may not use (11 atoms): 6 s on 4 vCPUs (AMD EPYC).", "r²SCAN+U single point, 9 runs: from 10 s (11 atoms, 48 k-points, spin-polarised) to 38 s (22 atoms, 24 k-points, spin-polarised, light settings) on 4 vCPUs, summing to 3.5 min.", "r²SCAN+U single point, 4 runs (spin-polarised): from 12 s (22 atoms, 24 k-points, light settings) to 22 s (22 atoms, 108 k-points) on 16 vCPUs (Intel Xeon), summing to 67 s.", "r²SCAN+U relaxation (11 atoms, 48 k-points, spin-polarised, 7 steps): 16 s on 16 vCPUs (Intel Xeon).", "r²SCAN+U single point with band energies, 2 runs (22 atoms, 108 k-points, spin-polarised): 26 s (bands at 22 k-points) and 30 s (bands at 63 k-points) on 16 vCPUs (Intel Xeon).", "Together these used 51 vCPU-minutes."]}}